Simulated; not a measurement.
{"formula": "Sr2SnS3F2", "space_group": "Pnma", "property": "Seebeck coefficient against doping and temperature", "of": {"carriers": "holes"}, "method": {"name": "Boltzmann equation at a constant relaxation time, on r²SCAN's bands with spin–orbit coupling", "program": "The DFT code and BoltzTraP2 26.3.1", "known_error": "In our only tests with gaps over 1 eV in r²SCAN, on three oxides and TiCoSb, whose gaps reach 2.2 eV, it fell short of all 14 measured coefficients, typically by a third. Our checks add no k-points between the lines that a note describes, so a value can occasionally be off by several times what they show, above all where many bands cross near an edge, as in a supercell."}, "notes": ["Each mass is that of one parabolic band with as many holes and the same conductivity or Seebeck coefficient.", "While one sign of carrier conducts, the coefficient depends on how the relaxation time changes with energy, and not on its length. The second set of values has scattering in proportion to the density of states, which in doped crystals missed measurements by more, nearly always falling short, and sometimes had the wrong sign.", "Doping only moves the Fermi level in the static crystal's bands, which is crude at 10²¹ per cm³. Phonon drag and polarons are left out, and whether the crystal can be so doped or so heated isn't calculated.", "The remaining notes are on the crystal's structure and ground state.", "The gap in r²SCAN is typically 20 to 30% too narrow, by our tests."], "caution": "Some of these results are doubtful; see the notes after them.", "values": {"net_doping_per_cm3": [1e+18, 1e+19, 1e+20, 1e+21], "seebeck_coefficient_microvolt_per_K": {"300 K": [610, 413, 228, 94], "600 K": [736, 538, 343, 169], "900 K": [797, 598, 401, 212]}, "seebeck_coefficient_with_scattering_by_density_of_states_microvolt_per_K": {"300 K": [528, 332, 151, 10], "600 K": [646, 448, 253, 82], "900 K": [717, 518, 322, 139]}, "seebeck_coefficient_by_axis_microvolt_per_K": {"a": {"300 K": [630, 433, 248, 107], "600 K": [751, 553, 357, 177], "900 K": [804, 606, 408, 216]}, "b": {"300 K": [null, null, null, null], "600 K": [null, null, null, null], "900 K": [null, null, null, null]}, "c": {"300 K": [599, 402, 216, 82], "600 K": [725, 527, 332, 162], "900 K": [790, 592, 395, 208]}}, "conductivity_over_relaxation_time_1e18_per_ohm_m_s": {"300 K": [0.014, 0.13, 1.3, 8.9], "600 K": [0.0084, 0.084, 0.82, 6.7], "900 K": [0.0061, 0.061, 0.6, 5.3]}, "conductivity_over_relaxation_time_by_axis_1e18_per_ohm_m_s": {"a": {"300 K": [0.015, 0.15, 1.4, 12], "600 K": [0.011, 0.11, 1.1, 9.3], "900 K": [0.0082, 0.082, 0.81, 7.4]}, "b": {"300 K": [null, null, null, null], "600 K": [null, null, null, null], "900 K": [null, null, null, null]}, "c": {"300 K": [0.025, 0.25, 2.3, 14], "600 K": [0.014, 0.14, 1.4, 11], "900 K": [0.0097, 0.097, 0.95, 8.3]}}, "fermi_level_below_the_valence_band_top_eV": {"300 K": [-0.12, -0.06, 0.01, 0.11], "600 K": [-0.31, -0.19, -0.07, 0.06], "900 K": [-0.54, -0.36, -0.18, 0.01]}, "conductivity_mass_in_electron_masses": {"300 K": [2.1, 2.1, 2.2, 3.2], "600 K": [3.3, 3.3, 3.4, 4.2], "900 K": [4.6, 4.6, 4.7, 5.3]}, "seebeck_mass_in_electron_masses": {"300 K": [2.5, 2.5, 2.6, 3.3], "600 K": [3.3, 3.3, 3.3, 3.7], "900 K": [3.5, 3.5, 3.5, 3.5]}, "highest_power_factor_over_relaxation_time_1e10_W_per_m_K2_s": {"300 K": 8.4, "600 K": 19, "900 K": 24}, "doping_at_that_power_factor_per_cm3": {"300 K": 5e+20, "600 K": 1e+21, "900 K": 1e+21}, "seebeck_coefficient_at_that_power_factor_microvolt_per_K": {"300 K": 130, "600 K": 169, "900 K": 212}, "gap_of_these_bands_eV": 2.52}, "structure": {"cell": {"a": 5.967, "b": 18.898, "c": 5.975}, "sites": [["Sr", "8d", 0.2469, 0.073, -0.0024], ["Sn", "4c", 0.343, 0.25, 0.5727], ["S", "4c", 0.2511, 0.25, -0.0238], ["S", "8d", 0.2571, 0.6326, -0.0137], ["F", "8d", 0.0008, 0.4997, 0.2525]], "relaxed_in": "r²SCAN", "starting_structure": "a measured one from the Crystallography Open Database"}, "ground_state": {"method": "r²SCAN", "program": "dft", "energy_above_hull_meV_per_atom": 0, "magnetic_order": "none"}, "notes_on_the_results": {"notes": ["The bands have a gap of 2.52 eV, against a gap of 2.53 eV without spin–orbit coupling.", "The sums count the calculated bands' states within 1.2 eV of the band edges, with BoltzTraP2's limit on the Fermi function's argument (fd._FD_XMAX) set to 60. For the second set, our script finds the mean squared velocity at each energy in bins of 0.005 meV, on up to eight randomly shifted k-meshes.", "BoltzTraP2 interpolated the bands from 207 k-points that symmetry leaves distinct, and misses further points near the edges by about 2 meV. The crystal's lattice planes lie up to 18.9 Å apart, so each k-point near a band edge was put on a line of 16 across the zone, at right angles to those planes. As a check, the sums were repeated with lines of half as many, and with a Fourier series that is smoother from one line to the next, each time with other random shifts. That changes the given tables of Seebeck coefficients and conductivities by 4% or less, with a coefficient's size taken as at least 86 μV/K and at most 500. Any that it changes by over 5%, or doesn't give, is null, as is an axis's coefficient wherever its conductivity is. So is any mass or power factor that rests on one, or itself changes by over 10%, or whose best doping isn't settled.", "The values without an axis are for grains of all orientations side by side. It can conduct under 5% as well along b as it does at best, so the coefficient there is of little use.", "The highest power factor is sought among the dopings of 10¹⁷ to 10²¹ per cm³ that give the coefficient the carriers' own sign, and leave the Fermi level within 0.5 eV of the gap. At 600 and 900 K it is still rising at one of those limits."]}, "run_times": {"this_property": ["r²SCAN+SOC single point with band energies, 2 runs (32 atoms, 16 k-points): 52 s (bands at 24 k-points) and 2.1 min (bands at 39 k-points) on 16 vCPUs.", "r²SCAN+SOC single point with band energies, 2 runs (32 atoms, 16 k-points, bands at 85 k-points): 4.6 to 5.0 min each on 16 vCPUs (Intel Xeon).", "BoltzTraP2, band interpolation and Boltzmann transport, 3 runs (32 atoms, 20 bands): from 11 s (115 irreducible k-points) to 21 s (207 irreducible k-points) on 4 vCPUs (Intel Xeon), summing to 50 s.", "Together these used 3.4 vCPU-hours."]}}